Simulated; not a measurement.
{"film": "organosilicate glass (SiCOH) with one methyl group to three Si", "guest": "Ba", "charge": "+2", "method": "Plane-wave PAW DFT in our DFT code, at Γ, in fixed periodic cells with one added atom of the guest. Many starts were proposed by a learned potential, and r²SCAN found every structure here, with a cutoff of 330 eV, coarse grids and a held total spin. Energies are single points at those structures, with a free spin and the program's search for lower electronic states, in r²SCAN, r²SCAN+rVV10 and PBEsol at 570 eV, and in HSE06 and DD-PBE0 at 510 eV. (The cutoffs are smooth, and the program's warnings quote their upper ends, 10% higher.) Another method may prefer another site, spin or path than r²SCAN's. DD-PBE0 is PBE0 with 1/ε∞ of exact exchange, here 0.48. A full shell with a wide gap was tested for a magnetic state only in r²SCAN. There is no spin–orbit coupling, and no thermal or zero-point term. A cell's highest filled and lowest empty Kohn–Sham levels are given where they lie at the guest, shifted for its images, which can put them outside the gap.", "cells": "The film is modelled by 5 periodic cells, with no surface, which were chosen from 12 for a low energy and a wide gap. Each was built from chosen groups, with no dangling bond, by Wooten, Winer and Weaire's bond switching on our own rough springs, at a chosen 1.72 g/cm³, so its chemistry is assumed, and a deposited film has more defects. The learned potential PET-MAD-S 1.6 then relaxed each, with or without a brief anneal, and kept whichever of 60 or more local disturbances lowered it, and r²SCAN+rVV10 relaxed it to zero stress. This record uses 3 of them.", "check_against_measurements": "This film and charge haven't been checked. In the method's main check, which it missed, singly charged ions' barriers in SiO₂ and As₂Se₃ were about a quarter too low. Six looser comparisons were from 56% too low to 31% too high, and four disputed or doubtful measurements were missed by factors of 2 to 9.", "known_errors": "Cells' barriers scatter by a median 21% of their mean. A missed chain leaves a barrier too high, and a missed site too low. Searched twice as hard from another seed, 11 barriers under 2.8 eV moved by a mean of 7% (37% at worst). Higher ones are usually too high: 11 moved by a mean of 12% (39% at worst), mostly downwards. The RPA, at r²SCAN's structures, differed from 113 full shells' barriers by a mean of 4%, and VASP's r²SCAN from 14 barriers by 1%. In cells four times as large, 9 barriers at charge +1 moved by a mean of 1.4%, and 3 other saddles weren't found again. Real films have rarer and deeper traps, and other defects, than a few small cells do.", "film_alone": {"atoms_in_a_cell": {"Si": 30, "C": 10, "O": 55, "H": 30}, "density_g_per_cm3": 1.79, "r²SCAN_permittivity_at_Γ_as_a_median_of_three_cells": {"static": 3.27, "optical": 2.07}, "gap_at_Γ_eV": {"r²SCAN": 6.36, "r²SCAN+rVV10": 6.22, "PBEsol": 5.68, "HSE06": 7.25, "DD-PBE0": 10.12}}, "definitions": "A cell's barrier is the highest top on the lowest chain of hops found that takes the guest from its lowest site to a site at least 10 Å away, and counts from the lowest site. The search, in r²SCAN, pulled the guest from the low sites in many directions, ran elastic bands between some of them, converged the saddles that mattered, and relaxed to both sides of each. The other methods were run only at the first site and r²SCAN's one or two highest tops, so they can miss their own highest. It's that atom's own barrier, with no field and no other defect. The charge is the whole cell's, and the barrier has no correction for its images. The film's strain energy is that of its atoms as they stand, with the guest taken away, over the untouched film. Its lasting change compares the last site with the first, each emptied and relaxed. Two of the film's atoms count as bonded up to 0.33 Å over their covalent radii's sum, unless both are Si, Ge, B or P and they share two or more N, O or C neighbours. A bond is listed as broken or made only if their distance also changes by over 0.5 Å, and a metal's contacts with metals, Si or Ge aren't listed.", "this_charge's_mean_energy_over_the_stablest_at_mid-gap_eV": {"r²SCAN": 0.0, "HSE06": 0.0}, "mean_barrier_eV": {"r²SCAN": 1.11, "r²SCAN+rVV10": 1.15, "PBEsol": 1.14, "HSE06": 1.1, "DD-PBE0": 1.14}, "methods_spread_percent_of_r²SCAN's": 5, "methods_agree_on_the_cells'_order": false, "rates": {"about": "log₁₀ of the rate a second of such a move, from each method's mean barrier, with an assumed prefactor of 10¹³ a second, no field, and the film and the charge unchanged. An error of 0.2 eV is 1.5 powers of ten at 400 °C.", "100 °C": {"r²SCAN": -2.0, "r²SCAN+rVV10": -2.5, "PBEsol": -2.4, "HSE06": -1.9, "DD-PBE0": -2.4, "r²SCAN's_slowest_and_fastest_cells": [-2.5, -1.6]}, "400 °C": {"r²SCAN": 4.7, "r²SCAN+rVV10": 4.4, "PBEsol": 4.5, "HSE06": 4.8, "DD-PBE0": 4.5, "r²SCAN's_slowest_and_fastest_cells": [4.4, 4.9]}}, "by_cell": {"cell 1": {"search": "104 pulls and 4 bands met 46 sites and 17 converged saddles, in 4,878 force calls, of which the last 3,836 gained little or nothing.", "barrier_eV": {"r²SCAN": 1.15, "r²SCAN+rVV10": 1.15, "PBEsol": 1.09, "HSE06": 1.17, "DD-PBE0": 1.18}, "r²SCAN": {"lowest_site": {"film's_bonds_changed": "none", "neighbours_Å": "O 2.71, O 2.75, O 2.86, O 2.98, O 3.11, O 3.36", "guest's_Bader_charge_e": 1.76, "cell's_moment_μB": 0, "film's_strain_energy_eV": 0.98, "atoms_within_3.6_Å_of_the_guest_xyz": "O 1.76 -0.28 -2.03; O 0.18 -1.81 2.06; O -1.81 -2.15 0.54; O 0.54 2.92 0.31; O 2.75 -1.46 -0.01; H -2.03 -1.22 -2.26; H -3.06 -0.10 -1.30; O 1.59 2.24 -1.93; Si 2.41 -1.71 -1.59; O 1.15 -2.71 -1.67; Si -1.20 -2.76 1.95"}, "highest_top": {"distance_from_the_lowest_site_Å": 9.9, "film's_bonds_changed_since_then": "none", "neighbours_Å": "O 2.67, H 2.77, H 2.77, O 2.87, H 2.87, H 2.89, O 3.23", "guest's_Bader_charge_e": 1.75, "cell's_moment_μB": 0, "lowest_empty_level": {"over_the_film's_valence_edge_eV": 3.52, "share_on_the_guest": 0.46}, "film's_strain_energy_eV": 1.19, "atoms_within_3.6_Å_of_the_guest_xyz": "O -1.21 -0.29 -2.36; H 1.30 2.39 -0.52; H -0.50 -2.58 0.86; O -0.37 -0.10 2.84; H 1.19 -2.21 1.38; H 2.35 1.53 0.70; C 0.20 -2.56 1.70; C 2.32 2.15 -0.20; O -3.08 -0.68 -0.74; H 0.08 2.84 1.72; O -1.57 -2.67 -1.29; O 0.14 1.81 -2.83; Si -2.35 -1.42 -1.98; Si -1.37 1.24 -2.97"}, "hops": [{"top_eV": 0.46, "neighbours_at_the_top_Å": "O 2.64, O 2.66, O 2.75, O 2.82, H 2.98, O 3.07, O 3.18", "next_site_eV": 0.24, "neighbours_there_Å": "O 2.71, O 2.75, O 2.76, O 2.82, O 2.83, O 2.97, O 2.98, O 3.04, O 3.08, O 3.30", "guest_moves_Å": 4.9, "film's_largest_move_Å": 0.7, "lesser_sites_passed": 1}, {"top_eV": 1.02, "neighbours_at_the_top_Å": "H 2.72, O 2.75, H 2.76, H 2.89, O 3.17", "next_site_eV": 0.67, "neighbours_there_Å": "O 2.75, O 2.76, H 2.79, H 2.80, H 2.84, O 2.88, O 3.00, H 3.00", "guest_moves_Å": 4.7, "film's_largest_move_Å": 1.4, "lesser_sites_passed": 1}, {"top_eV": 0.82, "neighbours_at_the_top_Å": "O 2.62, O 2.66, H 2.86, H 2.92, H 2.93, H 3.00, O 3.13, O 3.16", "next_site_eV": 0.64, "neighbours_there_Å": "O 2.60, O 2.63, H 2.79, H 2.81, O 2.85, O 2.87, H 2.90, H 2.91", "guest_moves_Å": 3.8, "film's_largest_move_Å": 1.3, "lesser_sites_passed": 2}, {"top_eV": 1.15, "neighbours_at_the_top_Å": "O 2.67, H 2.77, H 2.77, O 2.87, H 2.87, H 2.89, O 3.23", "next_site_eV": 0.77, "neighbours_there_Å": "O 2.71, O 2.74, O 2.79, O 2.82, H 2.82, O 2.95, O 2.96, H 2.97, H 3.06", "guest_moves_Å": 3.2, "film's_largest_move_Å": 1.6, "lesser_sites_passed": 1}], "film's_bonds_changed_at_the_end": "none", "lasting_change_in_the_film_eV": 0.0}}, "cell 2": {"search": "160 pulls and 8 bands met 22 sites and 11 converged saddles, in 4,966 force calls, of which the last 3,693 gained little or nothing.", "barrier_eV": {"r²SCAN": 1.1, "r²SCAN+rVV10": 1.18, "PBEsol": 1.21, "HSE06": 1.04, "DD-PBE0": 1.14}, "r²SCAN": {"lowest_site": {"film's_bonds_changed": "none", "neighbours_Å": "O 2.68, O 2.77, O 2.82, O 2.83, O 2.83, O 2.84, O 2.84, O 3.01", "guest's_Bader_charge_e": 1.7, "cell's_moment_μB": 0, "film's_strain_energy_eV": 1.2, "atoms_within_3.6_Å_of_the_guest_xyz": "O 1.22 1.36 1.96; O -1.19 0.61 2.43; O 0.55 -0.27 -2.75; O 1.08 -2.23 1.36; O 1.75 1.66 -1.49; O -1.72 0.78 -2.12; O -1.43 -1.84 1.64; O -0.53 2.78 -1.02; H -0.59 -2.94 -1.13; Si 2.00 0.51 -2.65; Si -2.25 -0.66 2.41; Si -0.36 -3.06 1.36; Si 0.08 1.33 3.18; Si -0.95 0.03 -3.37"}, "highest_top": {"distance_from_the_lowest_site_Å": 11.9, "film's_bonds_changed_since_then": "none", "neighbours_Å": "O 2.62, O 2.63, H 2.98, H 3.00, O 3.03", "guest's_Bader_charge_e": 1.76, "cell's_moment_μB": 0, "lowest_empty_level": {"over_the_film's_valence_edge_eV": 3.11, "share_on_the_guest": 0.46}, "film's_strain_energy_eV": 0.97, "atoms_within_3.6_Å_of_the_guest_xyz": "O -1.00 1.37 -1.99; O 1.78 -1.53 -1.20; H 0.07 1.85 2.33; H 0.70 0.25 2.91; O 1.07 0.22 -2.83; H -1.08 0.55 2.82; C -0.10 1.00 3.00; H 3.08 1.23 -0.66; H -3.19 1.12 0.26; Si 2.44 -0.51 -2.34; Si -0.24 0.99 -3.42; O -1.31 3.31 -0.34"}, "hops": [{"top_eV": 1.0, "neighbours_at_the_top_Å": "O 2.62, O 2.64, O 2.79, O 2.89, O 2.92, O 3.08, O 3.12", "next_site_eV": 0.07, "neighbours_there_Å": "O 2.74, O 2.79, O 2.80, O 2.87, O 2.99, O 3.13, O 3.23", "guest_moves_Å": 4.4, "film's_largest_move_Å": 0.4}, {"top_eV": 0.9, "neighbours_at_the_top_Å": "O 2.54, O 2.62, O 2.77, O 2.79, O 2.90, H 2.97, O 3.24", "next_site_eV": 0.41, "neighbours_there_Å": "O 2.71, O 2.73, O 2.77, O 2.81, O 2.82, H 2.94, O 2.98, O 3.14", "guest_moves_Å": 5.5, "film's_largest_move_Å": 0.6, "lesser_sites_passed": 1}, {"top_eV": 1.1, "neighbours_at_the_top_Å": "O 2.62, O 2.63, H 2.98, H 3.00, O 3.03", "next_site_eV": 0.75, "neighbours_there_Å": "O 2.67, O 2.69, H 2.73, H 2.81, O 2.90, H 2.97, O 3.02, H 3.03, H 3.04, O 3.38", "guest_moves_Å": 4.8, "film's_largest_move_Å": 1.2}], "film's_bonds_changed_at_the_end": "none", "lasting_change_in_the_film_eV": 0.0}}, "cell 3": {"search": "121 pulls and 5 bands met 40 sites and 14 converged saddles, in 4,560 force calls, of which the last 3,735 gained little or nothing.", "barrier_eV": {"r²SCAN": 1.08, "r²SCAN+rVV10": 1.12, "PBEsol": 1.14, "HSE06": 1.09, "DD-PBE0": 1.1}, "r²SCAN": {"lowest_site": {"film's_bonds_changed": "none", "neighbours_Å": "O 2.68, O 2.81, O 2.81, H 2.83, O 2.86, O 2.90, H 2.96, O 3.01", "guest's_Bader_charge_e": 1.71, "cell's_moment_μB": 0, "film's_strain_energy_eV": 1.16, "atoms_within_3.6_Å_of_the_guest_xyz": "O 1.20 -0.49 2.35; O -1.16 -2.49 -0.58; O 2.22 -1.18 -1.27; H -0.24 1.83 -2.14; O -2.77 -0.56 -0.42; O -2.06 0.02 2.05; H -1.83 1.94 -1.30; O -0.14 2.76 1.19; C -0.92 2.48 -1.59; H -1.22 -0.38 -3.01; Si -2.46 -1.85 -1.41; O 3.31 -0.13 0.83; Si 2.62 0.35 2.20; O 2.15 1.87 1.98; Si -3.37 0.00 1.01; Si -0.10 3.52 -0.28"}, "highest_top": {"distance_from_the_lowest_site_Å": 5.2, "film's_bonds_changed_since_then": "none", "neighbours_Å": "O 2.59, H 2.78, H 2.82, H 2.86, H 2.99, H 3.04, O 3.04, H 3.04, O 3.13, O 3.28", "guest's_Bader_charge_e": 1.74, "cell's_moment_μB": 0, "lowest_empty_level": {"over_the_film's_valence_edge_eV": 3.82, "share_on_the_guest": 0.51}, "film's_strain_energy_eV": 1.4, "atoms_within_3.6_Å_of_the_guest_xyz": "O -1.71 -1.79 0.75; H 1.17 1.76 1.81; H -0.60 1.63 2.22; H 1.46 -0.41 -2.43; H 2.75 0.84 0.79; H -0.22 -0.82 -2.91; O -1.16 1.83 -2.13; H 2.83 0.53 -0.98; C 0.24 2.30 2.01; O 2.14 -1.96 1.17; C 0.63 -0.15 -3.09; O -2.80 0.37 1.66; C 3.28 0.31 -0.01; Si -2.60 -1.20 2.00; H 0.46 -3.34 -0.98; Si 0.12 1.64 -3.15"}, "hops": [{"top_eV": 0.46, "neighbours_at_the_top_Å": "O 2.66, O 2.76, O 2.78, O 2.79, H 2.81, O 2.95, H 3.01, O 3.32", "next_site_eV": 0.13, "neighbours_there_Å": "O 2.66, O 2.68, O 2.69, O 2.71, O 2.78, H 2.91, H 3.00, O 3.03, H 3.05, O 3.15", "guest_moves_Å": 2.9, "film's_largest_move_Å": 1.4}, {"top_eV": 1.08, "neighbours_at_the_top_Å": "O 2.59, H 2.78, H 2.82, H 2.86, H 2.99, H 3.04, O 3.04, H 3.04, O 3.13, O 3.28", "next_site_eV": 0.43, "neighbours_there_Å": "O 2.63, O 2.64, O 2.77, O 2.79, H 2.85, H 2.97, H 3.00, H 3.01", "guest_moves_Å": 4.9, "film's_largest_move_Å": 1.8, "lesser_sites_passed": 1}, {"top_eV": 0.88, "neighbours_at_the_top_Å": "O 2.65, O 2.76, O 2.82", "next_site_eV": 0.58, "neighbours_there_Å": "H 2.63, O 2.66, O 2.69, H 2.96, O 3.03, O 3.04", "guest_moves_Å": 5.7, "film's_largest_move_Å": 0.5, "lesser_sites_passed": 1}], "film's_bonds_changed_at_the_end": "none", "lasting_change_in_the_film_eV": 0.0}}}, "run_times": ["further relaxations at one charge, in r²SCAN at the searches' cutoff, in our DFT code, 3 runs (126 atoms): 48 to 52 s each on one H100.", "a stretch of the search for hops, in r²SCAN at the searches' cutoff, in our DFT code, 3 runs (126 atoms): 487 to 559 s each on one H100.", "single points in r²SCAN, with the search for lower states, in our DFT code, 7 runs (125 to 126 atoms): 152 to 421 s each on 8 vCPUs (AMD EPYC 9755).", "single points in r²SCAN, then r²SCAN+rVV10, then PBEsol, with the search for lower states, in our DFT code, 8 runs (126 atoms): 90 to 151 s each on 8 vCPUs (AMD EPYC 9755).", "single points in HSE06, then DD-PBE0, with the search for lower states, in our DFT code, 8 runs (126 atoms): 15 to 32 s each on one H100.", "relaxations of the film with the guest taken out, in r²SCAN at the searches' cutoff, in our DFT code, 3 runs (125 atoms): 215 to 220 s each on 4 vCPUs (AMD EPYC 9755)."]}